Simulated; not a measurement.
{"stack_from_the_bottom_up": "IrAl(110) | 7 atomic planes of N-terminated rock-salt TaN(111) | IrAl(110)", "subject": "The electrical resistance and the adhesion of a thin crystalline layer between two conductors, as at the floor of a via in a chip's wiring.", "series": ["Conductors on both sides of 7 atomic planes of N-terminated rock-salt TaN(111) (what changes is the conductor, and with it the match of the lattices)", "Liners between two crystals of IrAl(110) (what changes is the liner, which is one sheet, a film of about 1 nm, or a few such films)"], "method": {"structure": "Plane-wave PAW r²SCAN in our DFT code, at 0 K, with a smooth cutoff centred on 570 eV and no spin–orbit coupling. The slab has 244 atoms and 101 Å², with vacuum beyond it and a dipole correction. Its crystals share one plane lattice, at which each bulk was relaxed along the normal. Each lead's outer planes keep that bulk's spacing, and the upper ones move as one block. The rest was relaxed with 8 k-points in the plane and 0.2 eV of Gaussian smearing, without spin.", "search": "The search had two stages. In the first, the learned potentials PET-MAD-XS and PET-MAD tried 810 relaxations and short anneals. Those varied each crystal's translation and twin, and the number of each lead's atoms at its face (by whole formula units), which come from or go to its bulk. They kept only unmixed forms whose crystals stayed near their sites beneath their outermost atoms, of which r²SCAN relaxed 6. But this face of TaN can rebuild, so in the second stage it relaxed 13 starts that were made by a fixed rule. Under a perfect face of the conductor, one Ta atom of the outer plane, or about a third, two thirds or all of them, were lifted 1.9 Å, through the N plane. In another start that N plane was slipped sideways. Each was done at both of the film's faces. One more Ta was lifted in the first stage's lowest form, and in the second's for as long as that gained. A face that then had several out was tried with one fewer and with none. A slip that ended low was tried with the first stage's other counts of atoms too. On the relaxations' k-points the second stage's lowest ended 0.38 J/m² (32% of the least work that is given) under the first's, and the lowest on finer k-points is given. Each of those starts had one translation and twin, so a lower form may well exist, and no barrier to rebuilding was calculated. The quoted tests of the search, the relaxed depth and the occupations don't cover a rebuilt form such as this one. The faces' cuts, their orientation and the repeat were chosen, and no deeper mixing or reaction was tried.", "resistance": "Landauer transmission at zero bias between two semi-infinite perfect crystals, from plane-wave PAW DFT in our DFT code, in r²SCAN, PBEsol and LAK (the meta-GGA of Lebeda, Aschebrock and Kümmel), all on one structure. The junction's potential comes from a slab of 404 atoms, with about 15 Å or more of each crystal, k-points that span 38 Å or more, a Gaussian smearing of 0.1 eV and no search for lower electronic states. Each crystal's potential comes from a bulk run of its own. The plane waves fade out smoothly around 570 eV in r²SCAN, 480 eV in PBEsol and 570 eV in LAK. The conductance per area, G, is averaged over the electrons' energies at 300 K, with the atoms at rest, and is summed over 50 inequivalent k-points in r²SCAN, on a fixed mesh of 16×6. With G₁ and G₂ the perfect crystals' ballistic conductances, the specific resistance is 1/G − (1/G₁ + 1/G₂)/2, a formula that takes the arriving electrons' directions to be randomised. 1 fΩ m² is 10⁻¹⁵ Ω m².", "adhesion": "The work of adhesion parts two materials. A bare lead is left with a perfect, pure face, for which any atoms come from or go to its bulk, and a film stays on its other side. The film's lower face was relaxed bare both from its form in the stack and with its outer three planes put back on their sites. The first ended 1.03 J/m² (76% of that work) higher, and the second is used. The film's upper face was relaxed bare both from its form in the stack and with its outer three planes put back on their sites. The first ended 0.46 J/m² (38% of that work) higher, and the second is used. Each half keeps the stack's plane lattice, and was shaken and relaxed by r²SCAN, with no search for reconstructions. The energies are single points with 20 k-points and 0.15 eV of smearing, extrapolated to none, each with a search for lower electronic states, which tries other magnetic orders in r²SCAN only. PBEsol and RPBE use r²SCAN's structures, scaled evenly to their own mean volume of the two leads."}, "checks_and_errors": {"resistance": "This method missed its lab check. On sharp joins of 27 pairs of elemental metals, the main method differed from the resistances measured in cold, mostly sputtered multilayers by a factor of 1.8 on average, with 16 too high, and several off by over threefold. A magnet counted by a quarter of the sum of its two spins' resistances. Without the 4 pairs that mix most in those samples the mean factor was 1.6. Where two pairs' measurements differ by over 75%, it ordered them rightly 83% of the time. Through a layer of h-BN it was many orders of magnitude under the one measurement, whose transferred sheet may not have been in clean contact. We found no usable measurement for a conducting liner, a residue or a compound's join. As a second code, SIESTA with TBtrans repeated 88 of our smaller junctions in PBEsol, on the same structures and by the same formula. Of those, 53 had a liner or residue, and 81 were drawn at random. It gave no result on 2 more. It hadn't finished 2 more. Our DFT code's whole resistance differed from SIESTA's by a median 1.9%, and by at most 17%.", "adhesion": "Works of adhesion missed our lab check, on 12 similar pairs, nearly all with Cu. Clean cells at 0 K differed from the measurements, most of which were made hot, by 99% of their size on average (10 too high).", "our_tests_of_these_stacks": "In 12 stacks, longer leads with refined k-points moved the resistance by under 4%, but by 9% through graphene. In eight, denser k-points moved the work by under 1%. Relaxing 4 Å more of each lead moved the work by up to 3%, and the resistance by up to 4% in six joins and by 5, 9 and 21% through three crystalline films. In 11 such stacks drawn at random, a search of twice the effort from another seed found a form over 0.01 J/m² lower once, by 0.08 J/m². The match matters more: Mo(001) | TiN(001) | Mo(001) had about three times the resistance and twice the adhesion with Mo[100] along TiN[110], atom for atom, as with their cube axes aligned, at 8:9 cells. ", "limits": "The film has no vacancies or grain boundaries, and its atoms are at rest, so it lacks a real film's own resistivity, and its resistance needn't rise with its thickness. A real liner is often amorphous, off its formula or oxidised. A small repeat has no widely spaced misfit dislocations, and fixes the crystals' orientation and strain. Against most of our conductors the main method rebuilds this face of TaN, which can raise the resistance severalfold or more, while PBEsol often prefers it whole. A real interface needn't reach its lowest form, so the values are only a rough guide to one."}, "layers_in_r²SCAN": {"lower IrAl": {"crystal": "CsCl type", "surface_cells": 8, "principal_strains_in_the_plane_percent": [1.3, -1.5], "strain_along_the_normal_percent": -0.1}, "TaN": {"crystal": "rock salt", "surface_cells": 12, "principal_strains_in_the_plane_percent": [3.2, -2.5], "height_from_its_lowest_atom_to_its_highest_A": 9.56, "mean_and_largest_distance_of_an_atom_from_its_crystal's_site_A": [0.56, 2.29], "least_angle_between_its_closest_rows_of_metal_atoms_and_those_of_the_crystal_below_deg": 7}, "upper IrAl": {"crystal": "CsCl type", "surface_cells": 8, "principal_strains_in_the_plane_percent": [1.3, -1.5], "strain_along_the_normal_percent": -0.1, "least_angle_between_its_closest_rows_of_metal_atoms_and_those_of_the_crystal_below_deg": 7}, "atoms_added_to_the_lower_and_the_upper_lead's_perfect_face": [0, 0]}, "resistance": {"by_method": {"r²SCAN": {"specific_resistance_fOhm_m2": 1160, "conductance_per_fOhm_m2": 0.0008567, "perfect_crystal's_ballistic_conductance_per_fOhm_m2": 0.29, "percent_of_channels_reflected": 99.7, "change_in_the_resistance_on_every_other_k_point_percent": 116.0}, "PBEsol": {"specific_resistance_fOhm_m2": 351, "conductance_per_fOhm_m2": 0.002824, "perfect_crystal's_ballistic_conductance_per_fOhm_m2": 0.312, "percent_of_channels_reflected": 99.1, "program's_estimate_of_the_k_sum's_error_in_the_conductance_percent": 1.0}, "LAK": {"specific_resistance_fOhm_m2": 2400, "conductance_per_fOhm_m2": 0.0004159, "perfect_crystal's_ballistic_conductance_per_fOhm_m2": 0.267, "percent_of_channels_reflected": 99.8, "change_in_the_resistance_on_every_other_k_point_percent": 201.7}, "PBEsol+SOC": {"no_result": "It ran out of memory."}}, "range_across_methods_as_percent_of_their_mean": 157.0, "what_it_adds_to_a_via_of_10_by_10_nm_in_r²SCAN_ohm": 11600}, "adhesion": {"lower IrAl | TaN": {"work_of_adhesion_J_m2": {"r²SCAN": 1.35, "PBEsol": 0.96, "RPBE": 1.01}, "work_functions_of_the_parted_faces_in_r²SCAN_eV": {"lower half": 5.09, "upper half": 5.52}}, "TaN | upper IrAl": {"work_of_adhesion_J_m2": {"r²SCAN": 1.2, "PBEsol": 0.76, "RPBE": 0.84}, "work_functions_of_the_parted_faces_in_r²SCAN_eV": {"lower half": 5.36, "upper half": 5.09}}}, "other_low_forms": [{"r²SCAN_energy_over_the_given_form_J_m2": 0.033, "r²SCAN_specific_resistance_fOhm_m2": 51.0, "notes": ["At the TaN's face with the lower IrAl, 4 of the outer plane's 12 Ta atoms in a repeat lie 1.8 to 2.0 Å out from their sites, beyond the outer N plane's mean height.", "At the TaN's face with the upper IrAl, 4 of the outer plane's 12 Ta atoms in a repeat lie 1.8 to 2.0 Å out from their sites, beyond the outer N plane's mean height."]}, {"r²SCAN_energy_over_the_given_form_J_m2": 0.395, "PBEsol_single_point_energy_over_the_given_form_J_m2": -1.162, "RPBE_single_point_energy_over_the_given_form_J_m2": 0.823, "r²SCAN_specific_resistance_fOhm_m2": 17.7, "notes": ["It's the lowest relaxed form whose crystals are whole, and rebuilt ones that aren't listed may lie under it."]}], "with_copper_for_comparison": {"Cu(111) | 7 atomic planes of N-terminated rock-salt TaN(111) | Cu(111)": {"specific_resistance_fOhm_m2": {"r²SCAN": 22.6, "PBEsol": 15.2, "LAK": 30.4}, "least_work_of_adhesion_J_m2": {"r²SCAN": 1.38, "PBEsol": 1.23, "RPBE": 0.7}, "notes": ["Its TaN's face is rebuilt, and its lowest whole form has 5.77 fΩ m² in r²SCAN.", "In r²SCAN a form that is only 0.026 J/m² higher has 0.23 times this resistance, so the value hangs on which of them forms.", "In r²SCAN its transmission changes by a factor of 1.6 within 0.1 eV of the Fermi level, so its resistance may be sensitive to the smearing and the functional."]}}, "bonds_and_charges_in_r²SCAN": {"lower IrAl | TaN": {"their_ranges_of_heights_A": [0.24, 1.26], "pairs_of_the_two_materials": {"Al-N": {"shortest_A": 2.79}, "Al-Ta": {"shortest_A": 2.89, "within_3.19_A": {"per_nm2": 9.9, "mean_A": 2.99}}, "Ir-N": {"shortest_A": 3.38}, "Ir-Ta": {"shortest_A": 2.54, "within_3.43_A": {"per_nm2": 9.9, "mean_A": 2.66}}}, "atoms_at_the_interface": {"lower IrAl": {"Al": {"atoms": 8}, "Ir": {"atoms": 8}}, "TaN": {"N": {"atoms": 12}, "Ta": {"atoms": 8}}}}, "TaN | upper IrAl": {"their_ranges_of_heights_A": [1.37, 0.22], "pairs_of_the_two_materials": {"N-Al": {"shortest_A": 2.8}, "N-Ir": {"shortest_A": 3.37}, "Ta-Al": {"shortest_A": 2.91, "within_3.19_A": {"per_nm2": 9.9, "mean_A": 2.99}}, "Ta-Ir": {"shortest_A": 2.57, "within_3.43_A": {"per_nm2": 8.9, "mean_A": 2.68}}}, "atoms_at_the_interface": {"TaN": {"Ta": {"atoms": 7}, "N": {"atoms": 12}}, "upper IrAl": {"Ir": {"atoms": 8}, "Al": {"atoms": 8}}}}, "the leads' deeper relaxed planes": {"lower IrAl": {"Al": {"atoms": 16}, "Ir": {"atoms": 16}}, "upper IrAl": {"Ir": {"atoms": 16}, "Al": {"atoms": 16}}}}, "notes": ["In r²SCAN a form that is only 0.033 J/m² higher has 0.04 times this resistance, so the value hangs on which of them forms.", "In r²SCAN its transmission changes by a factor of 2.8 within 0.1 eV of the Fermi level, so its resistance may be sensitive to the smearing and the functional.", "At the TaN's face with the lower IrAl, 8 of the outer plane's 12 Ta atoms in a repeat lie 1.8 to 2.2 Å out from their sites, beyond the outer N plane's mean height. So that face is N-terminated only as it was cut. Beneath that N plane, one level of the TaN is crossed by only 12 Ta–N bonds under 2.6 Å, for the crystal's 36.", "At the TaN's face with the upper IrAl, 7 of the outer plane's 12 Ta atoms in a repeat lie 1.8 to 2.3 Å out from their sites, beyond the outer N plane's mean height. So that face is N-terminated only as it was cut. Beneath that N plane, one level of the TaN is crossed by only 15 Ta–N bonds under 2.6 Å, for the crystal's 36.", "In single points by PBEsol, a form with whole crystals is lower.", "The TaN is partly rebuilt, with its atoms 0.6 Å from its crystal's sites on average, and up to 2.3 Å.", "Its work is counted to the lower of two forms of the bare TaN, rebuilt or as cut, and so needn't be that of a quick cleavage. No cut within the TaN was tried, though one through its thinned Ta plane may well be weaker.", "In r²SCAN and LAK: the sum over k-points may be over 5% off.", "In r²SCAN, PBEsol and LAK: under 1% of the channels pass, so this is tunnelling, for which the method gives only trends and orders of magnitude.", "The TaN's first layer, whose spacing and charges are given, takes in any Ta that lies as far out as some of its N."], "structure": {"about": "The relaxed slab. Its first 32 atoms and its next 32 are perfect crystal, which the lower and the upper lead continue.", "cell_A": [[6.064, 0.0, 0.0], [0.0, 16.6742, 0.0], [0.0, 0.0, 41.0]], "atoms_A": [["Al", 3.104, 7.471, 7.205], ["Al", 3.104, 11.64, 7.205], ["Al", 3.104, 15.808, 7.205], ["Al", 3.104, 3.303, 7.205], ["Al", 0.072, 7.471, 7.205], ["Al", 0.072, 11.64, 7.205], ["Al", 0.072, 15.808, 7.205], ["Al", 0.072, 3.303, 7.205], ["Ir", 1.588, 5.387, 7.205], ["Ir", 1.588, 9.556, 7.205], ["Ir", 1.588, 13.724, 7.205], ["Ir", 1.588, 1.219, 7.205], ["Ir", 4.62, 5.387, 7.205], ["Ir", 4.62, 9.556, 7.205], ["Ir", 4.62, 13.724, 7.205], ["Ir", 4.62, 1.219, 7.205], ["Al", 3.104, 5.387, 5.09], ["Al", 3.104, 9.556, 5.09], ["Al", 3.104, 13.724, 5.09], ["Al", 3.104, 1.219, 5.09], ["Al", 0.072, 5.387, 5.09], ["Al", 0.072, 9.556, 5.09], ["Al", 0.072, 13.724, 5.09], ["Al", 0.072, 1.219, 5.09], ["Ir", 1.588, 3.303, 5.09], ["Ir", 1.588, 7.471, 5.09], ["Ir", 1.588, 11.64, 5.09], ["Ir", 1.588, 15.808, 5.09], ["Ir", 4.62, 3.303, 5.09], ["Ir", 4.62, 7.471, 5.09], ["Ir", 4.62, 11.64, 5.09], ["Ir", 4.62, 15.808, 5.09], ["Ir", 3.104, 1.57, 33.938], ["Ir", 3.104, 5.739, 33.938], ["Ir", 3.104, 9.907, 33.938], ["Ir", 3.104, 14.076, 33.938], ["Ir", 0.072, 1.57, 33.938], ["Ir", 0.072, 5.739, 33.938], ["Ir", 0.072, 9.907, 33.938], ["Ir", 0.072, 14.076, 33.938], ["Al", 4.62, 3.654, 33.938], ["Al", 4.62, 7.823, 33.938], ["Al", 4.62, 11.991, 33.938], ["Al", 4.62, 16.16, 33.938], ["Al", 1.588, 3.654, 33.938], ["Al", 1.588, 7.823, 33.938], ["Al", 1.588, 11.991, 33.938], ["Al", 1.588, 16.16, 33.938], ["Ir", 3.104, 3.654, 36.052], ["Ir", 3.104, 7.823, 36.052], ["Ir", 3.104, 11.991, 36.052], ["Ir", 3.104, 16.16, 36.052], ["Ir", 0.072, 3.654, 36.052], ["Ir", 0.072, 7.823, 36.052], ["Ir", 0.072, 11.991, 36.052], ["Ir", 0.072, 16.16, 36.052], ["Al", 4.62, 5.739, 36.052], ["Al", 4.62, 9.907, 36.052], ["Al", 4.62, 14.076, 36.052], ["Al", 4.62, 1.57, 36.052], ["Al", 1.588, 5.739, 36.052], ["Al", 1.588, 9.907, 36.052], ["Al", 1.588, 14.076, 36.052], ["Al", 1.588, 1.57, 36.052], ["N", 1.582, 11.164, 17.034], ["N", 4.626, 11.165, 17.034], ["N", 3.1, 13.929, 16.25], ["N", 0.068, 13.928, 16.241], ["N", 4.618, 0.22, 16.668], ["N", 1.588, 0.22, 16.668], ["N", 0.071, 3.02, 16.948], ["N", 3.103, 3.02, 16.95], ["N", 1.588, 5.709, 17.051], ["N", 4.618, 5.709, 17.051], ["N", 3.103, 8.519, 16.86], ["N", 0.071, 8.5, 16.882], ["Ta", 3.104, 10.311, 18.057], ["Ta", 0.071, 10.336, 18.159], ["Ta", 4.617, 12.728, 15.926], ["Ta", 1.584, 12.728, 15.926], ["Ta", 0.071, 16.001, 15.789], ["Ta", 3.103, 15.999, 15.787], ["Ta", 1.587, 2.157, 15.989], ["Ta", 4.621, 2.157, 15.989], ["Ta", 3.103, 4.716, 18.023], ["Ta", 0.071, 4.716, 18.038], ["Ta", 4.623, 7.492, 16.237], ["Ta", 1.584, 7.492, 16.237], ["N", 3.104, 11.882, 19.446], ["N", 0.072, 11.924, 19.464], ["N", 4.652, 14.789, 19.474], ["N", 1.556, 14.789, 19.474], ["N", 0.071, 0.859, 19.526], ["N", 3.102, 0.867, 19.534], ["N", 1.588, 3.9, 19.401], ["N", 4.618, 3.9, 19.401], ["N", 3.103, 6.361, 19.538], ["N", 0.071, 6.335, 19.533], ["N", 4.606, 9.35, 19.312], ["N", 1.601, 9.351, 19.312], ["Ta", 4.571, 11.108, 20.77], ["Ta", 1.637, 11.108, 20.77], ["Ta", 0.072, 13.733, 20.368], ["Ta", 3.104, 13.872, 20.191], ["Ta", 1.571, 0.013, 20.435], ["Ta", 4.631, 0.014, 20.433], ["Ta", 3.103, 2.704, 20.575], ["Ta", 0.07, 2.736, 20.634], ["Ta", 4.617, 5.557, 20.937], ["Ta", 1.59, 5.557, 20.937], ["Ta", 0.071, 8.163, 20.243], ["Ta", 3.103, 8.161, 20.281], ["N", 4.571, 13.014, 21.681], ["N", 1.637, 13.014, 21.681], ["N", 0.073, 15.584, 21.728], ["N", 3.105, 15.522, 21.684], ["N", 1.588, 1.839, 21.502], ["N", 4.618, 1.839, 21.502], ["N", 3.103, 4.537, 21.685], ["N", 0.071, 4.53, 21.696], ["N", 4.63, 7.483, 21.554], ["N", 1.576, 7.483, 21.554], ["N", 0.071, 9.957, 21.69], ["N", 3.104, 9.94, 21.801], ["Ta", 0.072, 12.003, 24.889], ["Ta", 3.104, 11.971, 22.957], ["Ta", 1.595, 14.816, 23.161], ["Ta", 4.614, 14.816, 23.16], ["Ta", 3.104, 0.698, 25.178], ["Ta", 0.072, 0.68, 25.182], ["Ta", 4.623, 3.49, 25.349], ["Ta", 1.586, 3.49, 25.35], ["Ta", 0.074, 6.779, 25.184], ["Ta", 3.106, 6.752, 25.188], ["Ta", 1.6, 9.322, 23.127], ["Ta", 4.607, 9.321, 23.127], ["N", 0.072, 13.809, 24.059], ["N", 3.105, 13.859, 23.979], ["N", 1.596, 16.483, 24.208], ["N", 4.613, 16.483, 24.208], ["N", 3.104, 2.613, 24.459], ["N", 0.072, 2.604, 24.462], ["N", 4.629, 5.563, 24.874], ["N", 1.583, 5.563, 24.874], ["N", 0.072, 8.317, 24.049], ["N", 3.103, 8.3, 24.067], ["N", 1.577, 11.038, 24.152], ["N", 4.63, 11.038, 24.152], ["Al", 3.103, 13.742, 13.455], ["Al", 3.104, 1.225, 13.609], ["Al", 3.104, 5.341, 13.691], ["Al", 3.104, 9.567, 13.67], ["Al", 0.072, 13.742, 13.458], ["Al", 0.072, 1.225, 13.61], ["Al", 0.072, 5.34, 13.693], ["Al", 0.072, 9.569, 13.675], ["Ir", 1.588, 11.684, 13.577], ["Ir", 1.587, 15.765, 13.484], ["Ir", 1.589, 3.283, 13.566], ["Ir", 1.586, 7.455, 13.699], ["Ir", 4.62, 11.684, 13.577], ["Ir", 4.619, 15.765, 13.484], ["Ir", 4.621, 3.283, 13.566], ["Ir", 4.623, 7.455, 13.699], ["Al", 3.104, 11.615, 11.464], ["Al", 3.104, 15.818, 11.388], ["Al", 3.104, 3.316, 11.492], ["Al", 3.104, 7.464, 11.53], ["Al", 0.072, 11.615, 11.464], ["Al", 0.072, 15.818, 11.388], ["Al", 0.072, 3.316, 11.492], ["Al", 0.072, 7.464, 11.528], ["Ir", 1.588, 9.543, 11.454], ["Ir", 1.588, 13.715, 11.34], ["Ir", 1.588, 1.216, 11.396], ["Ir", 1.588, 5.401, 11.448], ["Ir", 4.62, 9.543, 11.454], ["Ir", 4.62, 13.715, 11.34], ["Ir", 4.62, 1.216, 11.396], ["Ir", 4.62, 5.401, 11.448], ["Al", 3.104, 9.54, 9.328], ["Al", 3.104, 13.711, 9.273], ["Al", 3.104, 1.235, 9.304], ["Al", 3.104, 5.397, 9.334], ["Al", 0.072, 9.54, 9.327], ["Al", 0.072, 13.711, 9.273], ["Al", 0.072, 1.235, 9.304], ["Al", 0.072, 5.397, 9.334], ["Ir", 1.588, 7.473, 9.337], ["Ir", 1.588, 11.62, 9.314], ["Ir", 1.588, 15.811, 9.285], ["Ir", 1.588, 3.315, 9.328], ["Ir", 4.62, 7.473, 9.337], ["Ir", 4.62, 11.62, 9.314], ["Ir", 4.62, 15.811, 9.285], ["Ir", 4.62, 3.315, 9.328], ["Ir", 3.104, 11.998, 27.629], ["Ir", 3.103, 16.178, 27.576], ["Ir", 3.104, 3.705, 27.651], ["Ir", 3.104, 7.791, 27.547], ["Ir", 0.072, 12.005, 27.472], ["Ir", 0.07, 16.186, 27.577], ["Ir", 0.072, 3.703, 27.651], ["Ir", 0.072, 7.787, 27.552], ["Al", 4.628, 14.099, 27.45], ["Al", 4.619, 1.572, 27.539], ["Al", 4.622, 5.735, 27.673], ["Al", 4.631, 9.918, 27.451], ["Al", 1.579, 14.099, 27.45], ["Al", 1.588, 1.572, 27.539], ["Al", 1.586, 5.735, 27.673], ["Al", 1.577, 9.918, 27.451], ["Ir", 3.104, 14.096, 29.718], ["Ir", 3.104, 1.578, 29.743], ["Ir", 3.104, 5.749, 29.794], ["Ir", 3.104, 9.887, 29.707], ["Ir", 0.072, 14.07, 29.706], ["Ir", 0.072, 1.578, 29.747], ["Ir", 0.072, 5.749, 29.796], ["Ir", 0.072, 9.912, 29.698], ["Al", 4.622, 16.15, 29.648], ["Al", 4.621, 3.65, 29.75], ["Al", 4.622, 7.848, 29.668], ["Al", 4.614, 11.997, 29.631], ["Al", 1.585, 16.15, 29.648], ["Al", 1.586, 3.65, 29.75], ["Al", 1.585, 7.848, 29.668], ["Al", 1.593, 11.997, 29.631], ["Ir", 3.104, 16.158, 31.82], ["Ir", 3.104, 3.653, 31.855], ["Ir", 3.104, 7.835, 31.831], ["Ir", 3.104, 11.99, 31.803], ["Ir", 0.072, 16.153, 31.818], ["Ir", 0.072, 3.654, 31.857], ["Ir", 0.072, 7.838, 31.83], ["Ir", 0.072, 11.99, 31.809], ["Al", 4.62, 1.557, 31.838], ["Al", 4.62, 5.753, 31.866], ["Al", 4.62, 9.92, 31.814], ["Al", 4.62, 14.069, 31.812], ["Al", 1.587, 1.557, 31.838], ["Al", 1.588, 5.753, 31.866], ["Al", 1.588, 9.92, 31.814], ["Al", 1.587, 14.068, 31.812]]}, "run_times": ["r²SCAN relaxation of a bulk crystal, in our DFT code (2 atoms): 9 s on 16 vCPUs (AMD EPYC).", "r²SCAN relaxation of a bulk crystal, in our DFT code (2 atoms): 7 s on 8 vCPUs (AMD EPYC).", "r²SCAN relaxation of the bulk crystals on their common plane lattice, in our DFT code (2 atoms): 62 s on 16 vCPUs (AMD EPYC).", "search for the stack's forms with the learned potentials PET-MAD-XS and PET-MAD, 4 runs (244 atoms): 1,224 to 1,916 s each on 16 vCPUs (AMD EPYC, Intel Xeon).", "r²SCAN relaxation of the stack, in our DFT code, 19 runs (238 to 244 atoms): 72 to 343 s each on one H100.", "r²SCAN single point of a strained bulk crystal, in our DFT code (2 atoms): 120 s on 16 vCPUs (Intel Xeon).", "r²SCAN relaxation of the stack, in our DFT code, which ended unfinished (244 atoms): 359 s on one H100.", "r²SCAN single point, in our DFT code, 5 runs (164 to 244 atoms): 135 to 214 s each on one H100.", "r²SCAN relaxation of one of the parted halves, in our DFT code, 6 runs (80 to 164 atoms): 13 to 121 s each on one H100.", "r²SCAN single point, in our DFT code, 2 runs (80 atoms): 1,762 to 1,921 s each on 16 vCPUs (AMD EPYC, Intel Xeon).", "PBEsol relaxation of a bulk crystal, in our DFT code (2 atoms): 21 s on 16 vCPUs (Intel Xeon).", "PBEsol single point, in our DFT code, 2 runs (80 atoms): 620 to 1,273 s each on 16 vCPUs (AMD EPYC, Intel Xeon).", "RPBE relaxation of a bulk crystal, in our DFT code (2 atoms): 15 s on 16 vCPUs (AMD EPYC).", "RPBE single point, in our DFT code, 2 runs (80 atoms): 921 to 1,264 s each on 16 vCPUs (AMD EPYC).", "PBEsol single point, in our DFT code, 4 runs (164 to 244 atoms): 63 to 85 s each on one H100.", "RPBE single point, in our DFT code, 4 runs (164 to 244 atoms): 65 to 98 s each on one H100.", "r²SCAN transmission in our DFT code, 4 runs (404 atoms): 283 to 4,446 s each on one H100.", "transmission in our DFT code, with no result as it passed its time limit, 2 runs: 7,204 s each on one H100.", "r²SCAN transmission in our DFT code, in which at least one calculation stopped for want of memory: 326 s on 32 vCPUs (AMD EPYC).", "PBEsol transmission in our DFT code, 2 runs (404 atoms): 282 to 5,700 s each on one H100.", "LAK transmission in our DFT code (404 atoms): 414 s on one H100.", "LAK transmission in our DFT code, in which at least one calculation stopped for want of memory: 115 s on 32 vCPUs (AMD EPYC).", "transmission in our DFT code, with no result as it ran out of memory, 2 runs: 35 to 42 s each on one H100.", "PBEsol+SOC transmission in our DFT code, in which at least one calculation stopped for want of memory, 2 runs: 6 to 7 s each on 32 vCPUs (Intel Xeon)."]}